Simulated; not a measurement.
{"material": "amorphous SiO₂/largely crystalline HfO₂ with an oxide layer of 75% Ho and 25% Ge", "family": "dipole layers between amorphous silica and largely crystalline hafnia", "design": {"dopant": "Ho", "codopant": "Ge", "share": 25}, "added_cations_1e14_per_cm2": {"Ge": 1.81, "Ho": 5.44}, "method": "Learned potentials made this structure. NEP89 quenched the two films, and PET-MAD relaxed them, and then, with every mass set to 25 u, melted the middle of the stack at 5000 K, held it at 3200 K for 4.5 ps, cooled it to 1400 K in 9 ps and then to 100 K, and relaxed it. r²SCAN in our DFT code at 500 eV (PAW, Γ point, dipole correction) then relaxed it for up to 12 steps, towards 0.12 eV/Å. Atoms tagged 0 stayed where the potentials put them, and those tagged 2 moved as one body. The undoped stacks' and crystalline oxides' values were calculated beforehand in our DFT code, with the same PAW files. A threshold shift is the vacuum step of a blank, which is the same stack with a layer of HfO₂, less this stack's. The learned potential is poor for open 4f shells, so it melted Y in place of Ho, and only the DFT relaxation tells the two apart. There Ho is trivalent, with its 4f electrons held in the core, so their levels are left out of the gap.", "check_against_measurements": "This method missed its check: for six elements, differences between mean shifts were 0.32 V off, where 0.25 was allowed and predicting no change gives 0.44. That supports a large change's direction, and not its size. The other quantities are unchecked. No measured shift was compared for Ge. No measured shift was compared for Ho.", "limits": "There is no silicon channel, gate metal or fixed charge, and the layer was put at the interface by hand. The potentials have no explicit long-range electrostatics. PET-MAD's energies favour large dipoles more than r²SCAN's do, so it probably exaggerates differences between layers. The slab's free faces can set its gap. The melt's height is fixed by an assumed volume for each oxide, which the added thickness mostly repeats.", "note": "This is one small glass. Its step scatters from glass to glass by 0.6 to 1.2 V, depending on the layer, so only the mean of many is a prediction. A state's shares are as our DFT code divides it among the atoms, and another division would give other shares.", "caution": "Some of these results are doubtful; see the notes after them.", "zero_of_the_shifts": "The blank only adds HfO₂ to HfO₂, which should shift nothing, yet its vacuum step lies 0.26 ± 0.05 V from that of the stack with no layer, for an unknown cause. So the zero of these shifts is unsure by about that much, and those from the blank were mostly more negative than the measured ones.", "threshold_shift_of_all_cells_V": {"mean": -0.332, "standard_error": 0.077, "cells": 127, "mean_from_the_stack_with_no_layer": -0.067}, "r2SCAN": {"vacuum_step_hafnia_less_silica_eV": -1.433, "slab_gap_eV": 4.303, "highest_filled_state_shares": {"O": 0.96, "Si": 0.01, "Hf": 0.02, "Ho": 0.01, "Ge": 0.01}, "lowest_empty_state_shares": {"O": 0.4, "Si": 0.0, "Hf": 0.6, "Ho": 0.0, "Ge": 0.0}, "threshold_shift_V": 0.01, "largest_force_left_eV_per_angstrom": 0.114, "dopants": {"Ge": {"effective_coordination_number": 4.46, "oxygen_bond_angstrom": 1.792, "share_of_its_oxygens_on_Si": 0.44, "share_of_its_oxygens_on_Hf": 0.44}, "Ho": {"effective_coordination_number": 5.57, "oxygen_bond_angstrom": 2.262, "share_of_its_oxygens_on_Si": 0.4, "share_of_its_oxygens_on_Hf": 0.67}}, "Si_O_Si_bridges": 41, "oxygens_on_one_Si": 14, "O_O_bonds": 0}, "structure_from_the_learned_potentials": {"cell_angstrom": [10.5, 10.5, 29.0], "elements": "O O Si O O O O O O Si Si O Si Si Si O O O Si O O O Si O O O Si Si O O Si O O O Si O Si O O Si O O O O O Si O Si O Si Si O O Si Si Si O O O O O Si O O O O Si Si O O O O Hf Hf O Hf O O Hf O Hf O O Hf Hf O Hf O Hf O O O O O O Hf O O O O O Hf O Hf O O Hf Hf O O Hf O O O O O O O O O Hf O O O O Hf O O Hf Hf Hf O O Hf O Hf Hf O O O O O Hf O Ho O O O O O O O Ho O Ge Ho O O Ge Ho O Ho O Ho O", "tags": "100001000111110101000100000111101001000111011101100111001001000100101010111212121111222121222211111122111121212122212122121122121111222222221122111111111111111111111", "positions_angstrom": [[5.16, 4.515, 10.088], [2.27, 1.735, 8.315], [4.449, 5.534, 6.118], [8.019, 7.15, 5.125], [8.524, 3.012, 6.349], [0.0, 5.117, 10.388], [5.318, 6.712, 5.377], [0.569, 9.319, 8.565], [6.514, 10.289, 7.615], [3.148, 0.79, 9.397], [1.22, 7.42, 12.479], [5.801, 8.859, 9.662], [3.676, 3.594, 13.917], [0.773, 1.244, 11.263], [6.81, 8.898, 8.433], [3.769, 4.13, 12.37], [5.598, 1.404, 5.752], [8.34, 9.013, 9.059], [6.651, 0.181, 6.017], [6.735, 7.722, 7.323], [9.37, 0.597, 7.769], [4.442, 9.406, 11.783], [8.494, 4.187, 7.462], [1.124, 5.967, 8.24], [9.398, 8.479, 6.816], [2.342, 7.92, 7.094], [1.857, 1.486, 6.727], [9.801, 3.701, 10.129], [4.674, 0.84, 10.02], [2.49, 8.325, 12.994], [1.498, 5.438, 14.762], [7.057, 4.287, 8.162], [8.882, 3.412, 14.01], [2.818, 5.676, 6.024], [5.484, 4.293, 8.507], [1.267, 1.674, 12.739], [4.62, 2.615, 6.25], [8.17, 0.663, 5.58], [8.886, 5.684, 7.046], [5.989, 5.457, 14.234], [10.355, 8.099, 13.109], [4.261, 6.658, 11.62], [1.88, 10.378, 6.495], [5.394, 6.936, 13.916], [0.323, 2.502, 10.396], [1.301, 5.912, 9.881], [4.791, 5.529, 7.713], [4.012, 5.141, 11.111], [8.855, 5.82, 12.902], [1.972, 9.331, 7.729], [1.638, 6.504, 6.774], [8.606, 3.665, 11.272], [3.916, 2.018, 14.027], [8.281, 4.308, 12.767], [9.27, 1.555, 6.445], [6.573, 7.714, 5.703], [1.251, 7.249, 10.848], [0.367, 1.914, 6.168], [4.869, 4.063, 5.518], [6.851, 10.48, 11.496], [4.868, 2.918, 7.852], [9.285, 6.987, 6.164], [3.149, 9.836, 8.721], [10.435, 5.55, 15.404], [9.59, 3.572, 8.49], [6.321, 9.27, 5.23], [5.515, 10.074, 10.737], [9.541, 9.507, 8.072], [2.256, 0.732, 10.756], [3.066, 2.214, 5.93], [2.67, 5.125, 10.18], [0.346, 6.641, 5.772], [5.044, 4.909, 19.52], [8.078, 4.52, 19.697], [8.811, 7.795, 16.535], [3.154, 0.71, 22.338], [10.19, 0.101, 11.332], [8.404, 9.802, 21.859], [4.961, 1.754, 19.54], [6.653, 7.397, 23.872], [10.179, 1.788, 18.286], [3.929, 3.314, 18.975], [10.06, 5.52, 20.212], [9.134, 7.01, 14.41], [10.154, 5.958, 22.349], [3.15, 4.584, 23.823], [8.407, 3.293, 23.445], [3.183, 5.659, 20.191], [4.905, 8.545, 23.443], [7.284, 8.321, 19.032], [1.405, 7.074, 22.057], [4.902, 1.828, 22.052], [4.904, 7.076, 22.054], [3.152, 9.834, 23.806], [7.927, 8.553, 14.199], [8.41, 9.844, 19.661], [3.257, 0.597, 20.232], [8.634, 3.065, 18.44], [10.12, 0.604, 20.16], [0.902, 8.33, 16.826], [10.152, 7.396, 23.872], [3.154, 5.957, 22.349], [10.229, 8.604, 19.476], [1.388, 4.735, 19.76], [0.944, 2.958, 19.212], [8.816, 0.09, 17.791], [6.653, 5.96, 22.346], [5.094, 10.078, 16.045], [10.158, 2.143, 23.866], [4.981, 6.973, 18.399], [8.404, 8.548, 23.444], [4.79, 4.478, 14.768], [8.409, 4.552, 21.866], [1.408, 1.828, 22.047], [1.399, 9.799, 21.859], [6.708, 0.623, 15.665], [6.656, 9.84, 23.815], [6.422, 4.901, 17.924], [4.909, 9.8, 21.86], [10.159, 4.586, 23.823], [1.527, 9.889, 19.772], [3.154, 2.14, 23.872], [6.711, 5.898, 20.298], [10.249, 2.633, 16.487], [4.9, 4.55, 21.867], [4.903, 3.293, 23.447], [6.356, 3.256, 19.971], [6.654, 4.586, 23.817], [10.166, 7.23, 18.04], [8.153, 9.832, 15.892], [6.892, 6.889, 17.526], [2.809, 8.51, 19.377], [8.402, 7.077, 22.055], [10.156, 0.708, 22.339], [6.654, 2.146, 23.868], [1.404, 8.543, 23.444], [6.654, 0.711, 22.34], [3.156, 7.394, 23.875], [10.153, 9.838, 23.814], [8.405, 1.828, 22.052], [8.685, 5.785, 18.03], [5.022, 0.37, 18.092], [1.407, 3.292, 23.445], [1.404, 4.548, 21.864], [5.008, 9.042, 19.585], [2.568, 6.266, 15.582], [6.679, 4.576, 13.029], [1.343, 5.978, 13.219], [6.64, 0.362, 20.207], [2.115, 3.901, 14.54], [1.258, 0.329, 17.934], [1.651, 0.281, 15.071], [3.025, 0.27, 13.16], [3.327, 9.242, 16.777], [1.715, 9.854, 16.509], [8.604, 4.101, 16.375], [1.22, 5.971, 18.166], [4.46, 9.386, 14.262], [4.308, 7.964, 12.927], [8.632, 9.85, 12.532], [7.222, 5.769, 15.362], [2.96, 7.137, 17.46], [9.255, 0.284, 14.513], [0.113, 1.979, 14.492], [6.28, 8.616, 16.501]]}, "structure_after_r2SCAN": {"cell_angstrom": [10.5, 10.5, 29.0], "elements": "O O Si O O O O O O Si Si O Si Si Si O O O Si O O O Si O O O Si Si O O Si O O O Si O Si O O Si O O O O O Si O Si O Si Si O O Si Si Si O O O O O Si O O O O Si Si O O O O Hf Hf O Hf O O Hf O Hf O O Hf Hf O Hf O Hf O O O O O O Hf O O O O O Hf O Hf O O Hf Hf O O Hf O O O O O O O O O Hf O O O O Hf O O Hf Hf Hf O O Hf O Hf Hf O O O O O Hf O Ho O O O O O O O Ho O Ge Ho O O Ge Ho O Ho O Ho O", "tags": "100001000111110101000100000111101001000111011101100111001001000100101010111212121111222121222211111122111121212122212122121122121111222222221122111111111111111111111", "positions_angstrom": [[5.129, 4.485, 10.072], [2.27, 1.735, 8.315], [4.449, 5.534, 6.118], [8.019, 7.15, 5.125], [8.524, 3.012, 6.349], [-0.095, 5.202, 10.36], [5.318, 6.712, 5.377], [0.569, 9.319, 8.565], [6.514, 10.289, 7.615], [3.119, 0.785, 9.389], [1.183, 7.382, 12.334], [5.761, 8.833, 9.614], [3.646, 3.506, 13.866], [0.852, 1.47, 11.275], [6.81, 8.898, 8.433], [3.757, 4.059, 12.323], [5.598, 1.404, 5.752], [8.344, 9.025, 9.079], [6.651, 0.181, 6.017], [6.735, 7.722, 7.323], [9.37, 0.597, 7.769], [4.322, 9.354, 11.615], [8.494, 4.187, 7.462], [1.124, 5.967, 8.24], [9.398, 8.479, 6.816], [2.342, 7.92, 7.094], [1.857, 1.486, 6.727], [9.795, 3.748, 10.091], [4.629, 0.867, 10.022], [2.414, 8.282, 12.908], [1.468, 5.389, 14.545], [7.057, 4.287, 8.162], [8.727, 3.314, 13.809], [2.818, 5.676, 6.024], [5.484, 4.293, 8.507], [1.496, 1.967, 12.657], [4.62, 2.615, 6.25], [8.17, 0.663, 5.58], [8.886, 5.684, 7.046], [5.906, 5.394, 14.048], [10.278, 8.044, 12.858], [4.164, 6.618, 11.502], [1.88, 10.378, 6.495], [5.289, 6.861, 13.768], [0.446, 2.659, 10.319], [1.276, 5.882, 9.855], [4.791, 5.529, 7.713], [3.951, 5.075, 11.07], [8.774, 5.719, 12.689], [1.972, 9.331, 7.729], [1.638, 6.504, 6.774], [8.535, 3.582, 11.119], [3.935, 1.929, 14.01], [8.152, 4.234, 12.583], [9.27, 1.555, 6.445], [6.573, 7.714, 5.703], [1.285, 7.277, 10.706], [0.367, 1.914, 6.168], [4.869, 4.063, 5.518], [6.791, 10.434, 11.429], [4.868, 2.918, 7.852], [9.285, 6.987, 6.164], [3.149, 9.836, 8.721], [10.418, 5.512, 15.21], [9.59, 3.572, 8.49], [6.321, 9.27, 5.23], [5.451, 10.052, 10.676], [9.541, 9.507, 8.072], [2.158, 0.658, 10.705], [3.066, 2.214, 5.93], [2.587, 5.008, 10.174], [0.346, 6.641, 5.772], [5.073, 4.718, 19.079], [8.12, 4.349, 19.314], [8.753, 7.677, 16.244], [3.185, 0.502, 21.922], [10.124, 0.539, 11.657], [8.435, 9.594, 21.443], [4.973, 1.594, 19.209], [6.684, 7.189, 23.456], [10.173, 1.623, 17.868], [3.946, 3.128, 18.571], [10.108, 5.322, 19.794], [9.081, 6.915, 14.172], [10.185, 5.75, 21.933], [3.181, 4.375, 23.407], [8.438, 3.085, 23.029], [3.224, 5.466, 19.791], [4.936, 8.336, 23.027], [7.27, 8.155, 18.69], [1.436, 6.866, 21.641], [4.934, 1.62, 21.636], [4.935, 6.868, 21.638], [3.183, 9.626, 23.39], [7.843, 8.415, 13.903], [8.448, 9.642, 19.279], [3.242, 0.44, 19.842], [8.626, 2.885, 18.072], [10.15, 0.425, 19.762], [0.851, 8.168, 16.419], [10.183, 7.188, 23.456], [3.185, 5.749, 21.933], [10.249, 8.412, 19.061], [1.443, 4.543, 19.338], [0.969, 2.787, 18.754], [8.802, -0.061, 17.444], [6.684, 5.752, 21.93], [5.058, 10.038, 15.794], [10.189, 1.935, 23.45], [4.994, 6.772, 18.02], [8.435, 8.339, 23.028], [4.788, 4.395, 14.689], [8.44, 4.344, 21.45], [1.439, 1.619, 21.631], [1.43, 9.591, 21.443], [6.679, 0.56, 15.44], [6.687, 9.631, 23.399], [6.465, 4.696, 17.504], [4.94, 9.592, 21.444], [10.19, 4.378, 23.407], [1.552, 9.727, 19.357], [3.185, 1.932, 23.456], [6.737, 5.713, 19.88], [10.151, 2.441, 16.068], [4.93, 4.342, 21.45], [4.934, 3.085, 23.031], [6.376, 3.078, 19.58], [6.685, 4.378, 23.401], [10.199, 7.013, 17.641], [8.051, 9.685, 15.623], [6.892, 6.73, 17.159], [2.858, 8.362, 18.998], [8.434, 6.868, 21.639], [10.187, 0.5, 21.923], [6.685, 1.938, 23.452], [1.435, 8.335, 23.027], [6.685, 0.503, 21.924], [3.187, 7.186, 23.459], [10.184, 9.629, 23.398], [8.436, 1.619, 21.636], [8.692, 5.613, 17.658], [4.994, 0.172, 17.806], [1.438, 3.084, 23.029], [1.435, 4.34, 21.448], [5.066, 8.869, 19.214], [2.569, 6.306, 15.215], [6.557, 4.531, 12.81], [1.242, 5.895, 12.99], [6.67, 0.176, 19.815], [2.119, 3.877, 14.458], [1.222, 0.158, 17.525], [1.498, 0.134, 14.668], [3.019, 0.28, 12.998], [3.262, 9.144, 16.404], [1.642, 9.69, 16.09], [8.508, 3.928, 16.062], [1.306, 5.826, 17.786], [4.438, 9.352, 14.021], [4.214, 7.922, 12.793], [8.606, 9.705, 12.298], [7.198, 5.712, 15.099], [2.997, 7.05, 17.112], [9.133, 0.094, 14.245], [-0.093, 1.769, 14.082], [6.213, 8.528, 16.225]]}, "notes_on_the_results": {"known_limit": "Where our DFT code holds a lanthanide's 4f shell in the core, it uses pslibrary's PAW files with an added f projector. That projector was set by agreement with VASP, so a repeat in VASP isn't wholly independent. "}, "run_times": ["melt and quench of 2 cells with the learned potential PET-MAD, 64 runs (165 atoms): 2,125 to 6,753 s each on 4 vCPUs (AMD EPYC, Intel Xeon).", "r²SCAN relaxation in our DFT code, 128 runs (165 atoms): 125 to 867 s each on 16 vCPUs (AMD EPYC, Intel Xeon).", "HSE06 single point in our DFT code, 4 runs (165 atoms): 452 to 1,089 s each on 16 vCPUs (AMD EPYC, Intel Xeon)."]}